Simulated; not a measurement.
{"formula": "Bi4Ti3O12", "space_group": "Aea2", "property": "relaxed structure and formation energy", "method": {"name": "r²SCAN", "program": "dft", "known_error": "On oxides and halides in our tests, it missed measured formation enthalpies by 0.07 eV per atom and volumes by 1% on average. Its competing phases and elements may have used any of our builds. Put on one zero, their energies agreed within 0.13 meV per atom in nine of ten, but about one magnetic run in fifty ended in another state."}, "notes": ["The values with spin–orbit coupling rest on a further run, with no atom moved. All the others leave it out. In our tests on four compounds of Pb, formation energies lay 0.12 eV per atom below measured enthalpies on average without the coupling, and 0.03 below with it.", "The hull is built from a list of measured and predicted phases of these elements, in the same method. Most of those were relaxed by a learned potential and then loosely by DFT, which in a few left the potential's cell as it was.", "In our tests the cohesive energies of 22 transition metals missed by 0.4 eV per atom on average, and a compound carries its elements' errors in proportion.", "Without spin–orbit coupling, which lowers free atoms of Tl, Pb, Bi and Po, the cohesive energy is too high.", "A label such as Bi1 counts that element's sites, in the structure's order.", "A crystal with this formula and space group has been made, but this one began from another, predicted structure, and needn't have the same arrangement of atoms.", "The formation energy is relative to rhombohedral Bi, ω-Ti (lower in r²SCAN than its usual form) and O₂ molecules.", "With spin–orbit coupling a gap in r²SCAN is usually too narrow, so it needn't be nearer the real one than the gap without."], "caution": "Some of these results are doubtful; see the notes after them.", "structure": {"cell": {"a": 33.117, "b": 5.445, "c": 5.529}, "sites": [["Bi", "8b", 0.0666, 0.0444, 0], ["Bi", "8b", 0.2118, 0.0064, -0.0339], ["Ti", "4a", 0, 0, 0.5583], ["Ti", "8b", 0.1282, 0.0225, 0.5563], ["O", "8b", 0.0044, 0.2405, 0.8502], ["O", "8b", 0.059, 0.4882, 0.1071], ["O", "8b", 0.1158, 0.2561, 0.834], ["O", "8b", 0.1177, 0.2716, 0.3357], ["O", "8b", 0.1814, 0.018, 0.5746], ["O", "8b", 0.2501, 0.2591, 0.7593]], "relaxed_in": "r²SCAN", "before_relaxation": {"source": "a calculated one from the Open Quantum Materials Database", "space_group": "Aea2", "cell": {"a": 32.967, "b": 5.425, "c": 5.454}, "sites": [["Bi", "8b", 0.0681, 0.0524, 0], ["Bi", "8b", 0.2115, 0.0001, 0.0485], ["Ti", "4a", 0, 0, 0.5472], ["Ti", "8b", 0.1311, 0.0162, 0.5458], ["O", "8b", 0.0063, 0.2407, 0.8264], ["O", "8b", 0.06, 0.4803, 0.0878], ["O", "8b", 0.118, 0.2516, 0.8115], ["O", "8b", 0.1196, 0.2575, 0.3055], ["O", "8b", 0.1854, 0.0188, 0.554], ["O", "8b", 0.2499, 0.2567, 0.801]]}}, "values": {"formation_energy_eV_per_atom": -2.276, "energy_above_hull_meV_per_atom": 14, "cohesive_energy_eV_per_atom": 5.29, "band_gap_eV": 2.96, "gap_is_direct": false, "least_direct_gap_eV": 3.46, "density_g_per_cm3": 7.8, "volume_Å3_per_atom": 13.12, "magnetic_order": "none", "formation_energy_with_spin_orbit_eV_per_atom": -2.177, "band_gap_with_spin_orbit_eV": 2.64, "least_direct_gap_with_spin_orbit_eV": 3.24, "dimensions_of_bonding": 3, "is_polar": true, "nearest_neighbours_Å": {"Ti–O": 1.77, "Bi–O": 2.17}, "neighbours": {"Bi1": "8 O at 2.20 to 2.94 Å [1 more O at 3.10 Å]", "Bi2": "7 O (5 at 2.17 to 2.47 and 2 at 2.91 to 3.02 Å) [3 more O at 3.45 to 3.53 Å]", "Ti1": "6 O (2 at 1.83, 2 at 1.97 and 2 at 2.08 Å) [TiO₆ octahedron, uneven bonds, angles 78 to 102°]", "Ti2": "6 O at 1.77 to 2.32 Å [TiO₆ octahedron, uneven bonds, angles 72 to 104°]", "O1 and O4": "2 Ti (1 at 1.83 to 1.86 and 1 at 2.08 to 2.09 Å) (159 to 165° apart) and 2 Bi (1 at 2.43 to 2.46 and 1 at 2.80 to 2.94 Å)", "O2": "2 Ti at 1.97 and 2.32 Å and 2 Bi at 2.21 and 2.50 Å", "O3": "2 Ti at 1.94 and 2.04 Å and 2 Bi at 2.20 and 2.92 Å", "O5": "1 Ti at 1.77 Å and 3 Bi (1 at 2.39, 1 at 2.91 and 1 at 3.02 Å)", "O6": "4 Bi (2 at 2.17 to 2.19 and 2 at 2.46 to 2.47 Å, the nearest two 117° apart)"}, "shortest_distances_of_other_pairs_Å": {"Bi–Ti": 3.19, "Bi–Bi": 3.72, "Ti–Ti": 3.88}, "lowest_mixture_of_other_formulas": [{"formula": "Bi2Ti4O11", "space_group": "C2/c", "share_of_atoms": 0.622, "formation_energy_eV_per_atom": -2.752, "structure_is_from": "the Materials Project"}, {"formula": "Bi12TiO20", "space_group": "I23", "share_of_atoms": 0.378, "formation_energy_eV_per_atom": -1.485, "structure_is_from": "the Materials Project"}], "energy_above_that_mixture_meV_per_atom": -3}, "measured": ["Measured: band gap 3.33 eV (orthorhombic layered perovskite (Aurivillius), powder, UV-vis diffuse reflectance spectroscopy).", "Measured: density 7.85 g/cm³ (orthorhombic).", "Measured on Ti3Bi4O12 (Fmmm): volume 12.97 Å³/atom (diffraction)."], "notes_on_the_results": {"notes": ["DFT reaches this structure both by itself and after a learned potential has taken the relaxation's first steps. No distortion of lower symmetry was looked for, except any that an order of spins or orbitals brings, so the crystal may be unstable against one.", "The crystal's relaxation moved far from the starting structure.", "Through its 8 O, Bi1 shares faces with 3 Ti, edges with 3 Bi and 3 Ti, and corners with 2 Bi and 1 Ti. Through its 7 O, Bi2 shares edges with 8 Bi, and corners with 2 Bi and 3 Ti. Through its 6 O, Ti1 shares faces with 2 Bi, edges with 2 Bi, and corners with 2 Bi and 6 Ti (Ti–O–Ti 164 to 165°). Through its 6 O, Ti2 shares faces with 2 Bi, edges with 2 Bi, and corners with 3 Bi and 5 Ti (Ti–O–Ti 154 to 164°).", "The crystal lies 14 meV per atom above another structure of this formula, one from the Materials Project in space group Pc. That structure has a formation energy of −2.290 eV per atom and 12.9 Å³ per atom, and is listed with 38 atoms in its primitive cell. On its own mesh of k-points, that structure's gap is 2.8 eV in r²SCAN. The Materials Project or the COD lists a sample in that space group.", "No moments survive from a start with parallel spins.", "The band gap is indirect, from the zone-boundary point k = (0, 0, 1) to Γ. The least direct gap lies at Γ. Here k is in the reciprocal axes of the conventional cell.", "Its band edges weren't searched for again with spin–orbit coupling, so its gap with that may be too wide.", "Without spin–orbit coupling, a wide gap in r²SCAN of an oxide of Bi is typically within about 10% of the measured edge of absorption."]}, "run_times": {"relaxation_and_ground_state": ["The learned potential PET-MAD, first guess at the structure, which DFT may not use (38 atoms): 17 s on 4 vCPUs (Intel Xeon).", "r²SCAN single point, 3 runs (38 atoms): from 30 s (100 k-points) to 43 s (32 k-points, spin-polarised) on 16 vCPUs (Intel Xeon), summing to 1.8 min.", "r²SCAN single point (38 atoms, 25 k-points): 43 s on 4 vCPUs (Intel Xeon).", "r²SCAN relaxation, 2 runs (38 atoms): 38 s (32 k-points, 7 steps) and 41 s (25 k-points, 10 steps) on 16 vCPUs (Intel Xeon).", "r²SCAN single point with band energies, 2 runs (38 atoms, 32 k-points): 37 s (bands at 18 k-points) and 43 s (bands at 54 k-points) on 16 vCPUs (Intel Xeon).", "r²SCAN+SOC single point with band energies (38 atoms, 25 k-points, bands at 12 k-points): 55 s on 16 vCPUs (Intel Xeon).", "Together these used 89 vCPU-minutes."]}}